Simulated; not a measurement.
{"formula": "Ba2GaGeP", "space_group": "P2_1/m", "property": "band gap", "method": {"name": "HSE06, without phonons or spin–orbit coupling, but for the values that name the coupling", "program": "dft", "known_error": "In our tests on 27 semiconductors to which it gave under 1 eV, HSE06 missed the measured gap by 0.2 eV on average."}, "notes": ["HSE06's band edges were sought on its k-mesh, at points where the ground state's bands lie at or near their edges, and where its own levels pointed to a narrower gap. So a place that symmetry doesn't fix is usually taken from those bands, and is only rough.", "The change that spin–orbit coupling makes to the gap is from HSE06 made self-consistent with it.", "Coordinates of k are in the reciprocal axes of the conventional cell."], "structure": {"cell": {"a": 7.797, "b": 4.361, "c": 9.863, "beta": 107.28}, "sites": [["Ba", "2e", 0.1976, 0.25, 0.4078], ["Ba", "2e", 0.2322, 0.25, 0.9582], ["Ga", "2e", 0.5163, 0.25, 0.7392], ["Ge", "2e", 0.6599, 0.25, 0.2991], ["P", "2e", 0.8231, 0.25, 0.8245]], "relaxed_in": "r²SCAN+rVV10", "starting_structure": "a calculated one, made by putting other elements into a structure from the Materials Project or the Crystallography Open Database and relaxing it with the learned potential PET-OMat"}, "values": {"band_gap_eV": 0.36, "gap_type": "indirect", "valence_top_at": "Γ", "conduction_bottom_at": "near k = (0.4, 0.44, −0.35)", "least_direct_gap_eV": 0.63, "least_direct_gap_at": "Γ", "band_gap_with_spin_orbit_eV": 0.36, "least_direct_gap_with_spin_orbit_eV": 0.65}, "ground_state": {"method": "r²SCAN+rVV10", "program": "dft", "energy_above_hull_meV_per_atom": 49, "band_gap_eV": 0.12, "magnetic_order": "none"}, "run_times": {"this_property": ["HSE06 single point with band energies, 6 runs (10 atoms): from 12 s (12 k-points, bands at 5 k-points) to 28 s (50 k-points, bands at 10 k-points) on 16 vCPUs (AMD EPYC), summing to 2.2 min.", "r²SCAN+SOC single point with band energies (10 atoms, 36 k-points, with a search for the band edges over many further k-points): 18 s on 16 vCPUs (AMD EPYC).", "HSE06+SOC single point with band energies, 2 runs (10 atoms, 12 k-points): 51 s (bands at 5 k-points) and 59 s (bands at 2 k-points) on 16 vCPUs (AMD EPYC).", "r²SCAN single point, 2 runs (10 atoms): 8 s (32 k-points) and 17 s (120 k-points) on 4 vCPUs (AMD EPYC).", "r²SCAN single point with band energies (10 atoms, 72 k-points, bands at 137 k-points): 15 s on 16 vCPUs (AMD EPYC).", "r²SCAN single point with band energies, 4 runs (10 atoms, 72 k-points): from 12 s (bands at 13 k-points) to 16 s (bands at 15 k-points) on 4 vCPUs (AMD EPYC), summing to 57 s.", "Together these used 79 vCPU-minutes."]}}